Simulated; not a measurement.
{"formula": "MgGa3Al2", "space_group": "Cmmm", "property": "relaxed structure and formation energy", "method": {"name": "r²SCAN", "program": "dft", "known_error": "On alloys and other crystals with few anions or none in our tests, it missed measured formation enthalpies by 0.05 eV per atom and volumes by 1.5% on average. Its competing phases and elements may have used any of our builds. Put on one zero, their energies agreed within 0.13 meV per atom in nine of ten, but about one magnetic run in fifty ended in another state."}, "notes": ["A learned potential took the relaxation's first steps, and DFT finished it. No distortion of lower symmetry was looked for, except any that an order of spins or orbitals brings, so the crystal may be unstable against one.", "The hull is built from a list of measured and predicted phases of these elements, in the same method. Most of those were relaxed by a learned potential and then loosely by DFT, which in a few left the potential's cell as it was.", "The states at the Fermi level are averaged over about 0.1 eV.", "A label such as Ga1 counts that element's sites, in the structure's order.", "The formation energy is relative to hcp Mg, α-Ga and fcc Al.", "Our list of phases has no other structure of this formula, so none was compared."], "values": {"formation_energy_eV_per_atom": 0.024, "energy_above_hull_meV_per_atom": 104, "cohesive_energy_eV_per_atom": 2.88, "band_gap_eV": 0.0, "states_at_fermi_level_per_eV_per_atom": 0.36, "unenhanced_sommerfeld_coefficient_mJ_per_K2_per_mol_of_atoms": 0.84, "density_g_per_cm3": 4.62, "volume_Å3_per_atom": 17.21, "magnetic_order": "none", "dimensions_of_bonding": 3, "is_polar": false, "nearest_neighbours_Å": {"Ga–Al": 2.78, "Mg–Ga": 2.86}, "neighbours": {"Mg": "8 Ga (4 at 2.86 and 4 at 2.90 Å) and 4 Al at 3.00 Å [cuboctahedron]", "Ga1": "4 Al at 2.87 Å, 4 Mg at 2.90 Å and 4 Ga at 2.98 Å [cuboctahedron]", "Ga2": "6 Al (2 at 2.78 and 4 at 2.90 Å), 2 Mg at 2.86 Å and 4 Ga (2 at 2.92 and 2 at 2.98 Å) [cuboctahedron]", "Al": "8 Ga (2 at 2.78, 2 at 2.87 and 4 at 2.90 Å), 2 Al at 2.90 Å and 2 Mg at 3.00 Å [cuboctahedron]"}, "shortest_distances_of_other_pairs_Å": {"Mg–Mg": 3.93}, "lowest_mixture_of_other_formulas": [{"formula": "Mg2Ga5", "space_group": "I4/mmm", "share_of_atoms": 0.583, "formation_energy_eV_per_atom": -0.137, "structure_is_from": "the Materials Project"}, {"formula": "Al", "share_of_atoms": 0.333}, {"formula": "Ga", "share_of_atoms": 0.083}], "energy_above_that_mixture_meV_per_atom": 104}, "structure": {"cell": {"a": 4.281, "b": 12.286, "c": 3.927}, "sites": [["Mg", "2a", 0, 0, 0], ["Ga", "2c", 0.5, 0, 0.5], ["Ga", "4j", 0, 0.1689, 0.5], ["Al", "4i", 0, 0.3295, 0]], "relaxed_in": "r²SCAN", "before_relaxation": {"source": "a calculated one from the Alexandria database", "space_group": "Cmmm", "cell": {"a": 4.24, "b": 12.091, "c": 4.192}, "sites": [["Mg", "2a", 0, 0, 0], ["Ga", "2c", 0.5, 0, 0.5], ["Ga", "4j", 0, 0.169, 0.5], ["Al", "4i", 0, 0.3275, 0]]}}, "notes_on_the_results": {"notes": ["No moments survive from a start with parallel spins."]}, "run_times": {"relaxation_and_ground_state": ["The learned potential PET-MAD, first guess at the structure, which DFT may not use (6 atoms): 13 s on 4 vCPUs (AMD EPYC).", "r²SCAN single point, 4 runs (6 atoms): from 6 s (288 k-points, light settings) to 12 s (864 k-points) on 4 vCPUs (AMD EPYC), summing to 34 s.", "r²SCAN relaxation (6 atoms, 378 k-points, 6 steps): 17 s on 4 vCPUs (AMD EPYC).", "r²SCAN single point with band energies (6 atoms, 400 k-points, bands at 352 k-points): 7 s on 16 vCPUs (AMD EPYC).", "Together these used 6.1 vCPU-minutes."]}}